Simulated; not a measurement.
{"formula": "LaAg2InF8", "space_group": "P2/m", "property": "spin–orbit splittings at the band edges", "method": {"name": "r²SCAN with spin–orbit coupling", "program": "dft", "known_error": "In our tests on 11 semiconductors with no atom heavier than tellurium, r²SCAN's split-off energies were typically 5% under the measured ones (in Carrier and Wei, arXiv:cond-mat/0403409), while its gaps are usually too narrow, and its spin splittings have had only one test against measurement (Sakano et al., arXiv:1205.3005)."}, "notes": ["The bands, and so the gap, were made self-consistent with spin–orbit coupling, with no atom moved.", "The crystal has an inversion, which with time reversal keeps every level twofold, so no band's spins are split.", "Coordinates of k are in the reciprocal axes of the conventional cell.", "The remaining notes are on the crystal's structure and ground state.", "r²SCAN puts Cu's and Ag's filled d levels too high, so such a compound's gap is typically 1 to 2 eV too narrow, and can close."], "structure": {"cell": {"a": 3.922, "b": 7.697, "c": 5.825, "beta": 91.8}, "sites": [["Ag", "2i", 0, 0.2724, 0], ["La", "1g", 0.5, 0, 0.5], ["In", "1h", 0.5, 0.5, 0.5], ["F", "2m", 0.0046, 0, 0.7367], ["F", "2n", 0.0265, 0.5, 0.2951], ["F", "4o", 0.4772, 0.2721, 0.7172]], "relaxed_in": "r²SCAN", "starting_structure": "a calculated one from the Alexandria database"}, "values": {"r²SCAN_gap_without_the_coupling_eV": 2.19, "r²SCAN_gap_with_the_coupling_eV": 2.1, "valence_top_at": "zone-boundary point k = (0.5, 0.5, 0)", "conduction_bottom_at": "Γ", "valence_spin_splitting_meV": 0, "valence_spin_splitting_coefficient_α_eV_Å": 0, "conduction_spin_splitting_meV": 0, "conduction_spin_splitting_coefficient_α_eV_Å": 0}, "ground_state": {"method": "r²SCAN", "program": "dft", "energy_above_hull_meV_per_atom": 71, "magnetic_order": "none"}, "notes_on_the_results": {"notes": ["Without the coupling, neither edge is a threefold level that lies clear of the other bands, so no split-off energy is given."]}, "run_times": {"this_property": ["r²SCAN+SOC single point with band energies (12 atoms, 48 k-points, with a search for the band edges over many further k-points): 13 s on 16 vCPUs (AMD EPYC)."]}}